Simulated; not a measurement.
{"formula": "Mg2In7", "space_group": "P-31m", "property": "orbital make-up of the electronic states", "method": {"name": "r²SCAN, with Löwdin's projections of the states", "program": "our DFT code", "known_error": "In our tests on 61 crystals, our DFT code and VASP agreed within 0.05 eV on a centre and 1 point on a share nine times in ten, but another choice of orbitals often changes a share by 10 to 60% of itself, and typically moves a centre by 0.1 eV, or by 0.3 for an early metal's d and 0.7 for a metal's p."}, "notes": ["Our DFT code projects the states on free atoms' orbitals, made orthogonal by Löwdin's method, and our own script averages over energy, so counts and shares are approximate.", "A shell's centre is the mean energy of the middle 80% of its filled states, over all its element's atoms, and its marks are the means around their 10% and 90% points. Its count includes its share of the bonds, so a formally empty shell has one too.", "Energies are from the Fermi level, and states are counted down to −17 eV. A shell may have gaps between its marks, so its centre is a mean and needn't be a level. Weight in a distant band can pull a mark far out, and the centre too.", "Densities of states are of both spins, and are converged to about 5%, except beside narrow peaks and in dips. Those at the Fermi level are averaged over about 0.1 eV, so beside a steep edge they take in its tail.", "The rest of the states lies in shells that aren't named, such as most elements' outer s, or in no orbital, as between the atoms. Most metals' empty p shells aren't projected on, so their neighbours' counts and shares take in part of that weight.", "These states are calculated without spin–orbit coupling, which would split In 5p."], "values": {"filled_shells": {"In 5s": {"electrons_per_atom": 1.3, "centre_eV": -4.83, "lower_mark_eV": -8.5, "upper_mark_eV": -1.0}, "In 5p": {"electrons_per_atom": 2.0, "centre_eV": -3.42, "lower_mark_eV": -7.6, "upper_mark_eV": -0.6}}, "states_at_the_fermi_level_per_eV_per_atom": 0.39, "mean_states_per_eV_per_atom_in_ranges_from_the_fermi_level": {"−1.5 to 0 eV": 0.4, "−0.3 to 0 eV": 0.41, "0 to 0.3 eV": 0.39, "0 to 1.5 eV": 0.44}, "shares_at_the_fermi_level_percent": {"In 5p": 61, "In 5s": 27, "the rest": 13}, "states_at_the_fermi_level_per_eV_per_atom_of_its_element": {"In 5s": 0.13, "In 5p": 0.3}}, "structure": {"cell": {"a": 5.939, "c": 7.353}, "sites": [["Mg", "2c", "1/3", "2/3", 0], ["In", "1a", 0, 0, 0], ["In", "6k", 0.3401, 0, 0.3308]], "relaxed_in": "r²SCAN", "starting_structure": "a calculated one from the Alexandria database"}, "ground_state": {"method": "r²SCAN", "program": "our DFT code", "energy_above_hull_meV_per_atom": 33, "magnetic_order": "none"}, "notes_on_the_results": {"notes": ["Within 1.5 eV of the Fermi level the density of states, per eV and atom and averaged over about 0.1 eV, is highest (0.51) at +1.20 eV. Within 1.5 eV of the Fermi level it is lowest (0.36) at −0.40 eV."]}, "run_times": {"this_property": ["Our DFT code, r²SCAN single point with density of states (9 atoms, 245 k-points, 1,521-point k-mesh for the density of states): 17 s on 16 vCPUs (AMD EPYC)."]}}